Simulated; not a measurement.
{"formula": "BeZnSn2As4", "space_group": "I-42m", "property": "surface energy and band edges", "of": {"face": "(1 0 1)", "terminations": ["half a plane of Sn, with As at 0.62 Å beneath it as cut", "half a plane of Sn, with As at 0.48 Å beneath it as cut"]}, "method": {"name": "r²SCAN on a slab, with HSE06 for the band edges that are marked so", "program": "dft", "known_error": "In our tests on ten faces, ionisation energies were on average 0.4 eV off in HSE06 and 0.8 in r²SCAN, and up to 1.1 and 1.7 too low (MgO), and seven faces' affinities 0.3 and 0.4 eV off on average, and up to 0.9 and 1.2; the surface energy is untested."}, "notes": ["The cut leaves half of one plane on each side, and a face that ends in a whole plane can have very different values.", "The cut breaks 5.4 Sn–As (2.62 Å), 2.7 Be–As (2.28 Å) and 2.7 Zn–As (2.47 Å) bonds per nm², for the two new faces together.", "The slab's two sides differ, so its energy and stress are their means, and any pair of numbers is in the order of the terminations.", "The slab is bare and stoichiometric. A learned potential (PET-OMat) chose its cut and starting positions, from which r²SCAN relaxed it, with its middle held. A reconstruction may have been missed.", "The remaining notes are on the crystal's structure and ground state.", "With spin–orbit coupling a gap in r²SCAN is usually too narrow, so it needn't be nearer the real one than the gap without."], "caution": "Some of these results are doubtful; see the notes after them.", "values": {"mean_surface_energy_J_per_m2": 0.85, "ionisation_energy_eV": [4.95, 4.77], "electron_affinity_eV": [4.47, 4.29], "ionisation_energy_hse06_eV": [5.12, 4.91], "electron_affinity_hse06_eV": [4.32, 4.11], "mean_tensile_surface_stress_averaged_over_directions_N_per_m": 0.9, "outer_atoms_move_out_from_slab_middle_A": [{"Sn": -0.48}, {"Sn": -0.63}]}, "structure": {"cell": {"a": 5.781, "c": 11.359}, "sites": [["Be", "2a", 0, 0, 0], ["Zn", "2b", 0, 0, 0.5], ["Sn", "4d", 0, 0.5, 0.25], ["As", "8i", 0.2364, 0.2364, 0.1066]], "relaxed_in": "r²SCAN", "starting_structure": "a calculated one from the Alexandria database", "slab": {"atoms": 64, "thickness_A": 20.6, "surface_cell": {"a": 7.0, "b": 10.76, "gamma": 101.9}}}, "ground_state": {"method": "r²SCAN", "program": "dft", "energy_above_hull_meV_per_atom": 4, "magnetic_order": "none"}, "notes_on_the_results": {"notes": ["Relaxing forms new As–As bonds of 2.49 Å.", "It moves As atoms by up to 1.3 Å, so the values are of a face that has rearranged, and may no longer end as it was cut.", "The values leave out spin–orbit coupling, which takes the crystal's gap from 0.48 to 0.37 eV, and can move both band edges.", "Another cut of this face gives 1.0 J/m².", "Another cut of this face, which the learned potential puts about as low or lower, wasn't calculated to the end or failed a check.", "The remaining notes are on the crystal's structure and ground state.", "In r²SCAN, a gap as narrow as this crystal's is often half the real one, or less."]}, "run_times": {"this_property": ["The learned potential PET-OMat, first guess at the structure, which DFT may not use (8 atoms): 10 s on 4 vCPUs (Intel Xeon).", "The learned potential PET-OMat, screening and relaxations of candidate slabs, 4 runs (at most 128 atoms): from 54 s (1 face) to 4.4 min (13 faces) on 16 vCPUs, summing to 7.8 min.", "r²SCAN single point, 34 runs: from 14 s (16 atoms, 135 k-points) to 5.8 min (128 atoms, 21 k-points, cell with vacuum) on 16 vCPUs (AMD EPYC), summing to 53 min.", "r²SCAN single point, 10 runs: from 17 s (8 atoms, 175 k-points) to 2.4 min (8 atoms, 1,040 k-points) on 4 vCPUs (AMD EPYC), summing to 7.7 min.", "r²SCAN relaxation in a fixed cell, 12 runs (cell with vacuum): from 32 s (24 atoms, 16 k-points, 6 steps) to 4.9 min (80 atoms, 18 k-points, 7 steps) on 16 vCPUs (AMD EPYC), summing to 22 min.", "r²SCAN single point with band energies, 3 runs (64 atoms, cell with vacuum): from 1.9 min (16 k-points, bands at 16 k-points) to 2.7 min (15 k-points, bands at 17 k-points) on 16 vCPUs (AMD EPYC), summing to 6.9 min.", "r²SCAN single point with band energies, 2 runs (8 atoms, bands at 1 k-point): 7 s (75 k-points) and 9 s (5×5×5 k-mesh) on 4 vCPUs (AMD EPYC).", "HSE06 single point with band energies (8 atoms, 75 k-points, bands at 2 k-points): 17 s on 16 vCPUs (AMD EPYC).", "HSE06 single point, 5 runs (cell with vacuum): from 75 s (24 atoms, 9 k-points) to 5.0 min (48 atoms, 6 k-points) on 16 vCPUs (AMD EPYC), summing to 15 min.", "Together these used 28 vCPU-hours.", "These runs were for 8 cuts of its faces together."]}}